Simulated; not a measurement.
{"formula": "Na2ZnF5", "space_group": "Immm", "property": "magnetocrystalline anisotropy and orbital moments", "method": {"name": "r²SCAN with spin–orbit coupling, by second variation with a local stand-in for r²SCAN's exchange–correlation kernel in the spins' response", "program": "dft", "known_error": "On 20 ferromagnetic metals in our tests, given their measured structures and orders, it had the measured easy direction for 15 and the anisotropy constant within a factor of two for 10, but another order can reverse its sign."}, "notes": ["These values belong to the calculated collinear order, which may well not be the real one, and another order would have others.", "The finest k-mesh has 3,072 points, with 68 empty bands and a smearing of 0.1 eV.", "An element's sites are numbered as they come in the structure.", "The remaining notes are on the crystal's structure and ground state.", "Without a U, r²SCAN can turn an insulating oxide or halide with moments into a metal.", "r²SCAN can give a metal moments that are too large, or that the real one lacks, and can choose the wrong order."], "caution": "The crystal's structure or ground state is in some doubt; see the notes after the results.", "values": {"anisotropy_constant_MJ_per_m3": null}, "structure": {"cell": {"a": 3.841, "b": 5.293, "c": 10.201}, "sites": [["Na", "4i", 0, 0, 0.3227], ["Zn", "2a", 0, 0, 0], ["F", "2b", 0, 0.5, 0.5], ["F", "8l", 0, 0.2504, 0.1358]], "relaxed_in": "r²SCAN", "starting_structure": "a calculated one from the Alexandria database"}, "ground_state": {"method": "r²SCAN", "program": "dft", "energy_above_hull_meV_per_atom": 19, "magnetic_order": "ferromagnetic", "kind_of_order_is_decided_in_this_method": false}, "notes_on_the_results": {"notes": ["None of the figures below is given as a value, since it is an oxide or a halide that comes out as a metal, which is often false and then spoils the anisotropy.", "Spin–orbit coupling is added to the collinear state by second variation. In r²SCAN the spin moments within atomic spheres are Zn 0.29, F1 0.13, F2 0.15 μB. The net spin moment gives μ₀M = 0.11 T.", "The easiest direction comes out as c. Spins along b cost 0.0007 meV per magnetic atom more, and along a, the hardest, 0.0209. The barrier between the first two is K = 0.0011 MJ/m³.", "Orbital moments within atomic spheres, in second variation, with the spins along c and then along b, and positive where parallel to the atom's spin: Zn 0.017 and 0.019 μB.", "The remaining notes are on the crystal's structure and ground state.", "The magnetic order is undecided, since the lowest states are too close to rank with confidence."]}, "run_times": {"this_property": ["r²SCAN single point with force-theorem magnetic anisotropy, 2 runs (8 atoms, 384 k-points, spin-polarised): 28 s and 58 s (3,072-point k-mesh for the non-self-consistent bands) on 16 vCPUs (Intel Xeon).", "pymatgen, Ewald sums of magnetic dipoles: 2 s on 4 vCPUs (AMD EPYC).", "Together these used 23 vCPU-minutes."]}}